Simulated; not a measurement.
{"formula": "Ho2Mn12P7", "space_group": "P-6", "property": "electric field gradients and quadrupole couplings", "method": {"name": "r²SCAN", "program": "our DFT code", "known_error": "In our tests on 74 crystals, none a known magnet or with a U, 83 quadrupole couplings lay typically 10% from the measured ones, but small ones can be far off, and in four salts with nearly degenerate d orbitals Fe's Mössbauer splittings were mostly 1.6 to 3 times too large."}, "notes": ["The gradients are for atoms at rest. Vzz is the tensor's principal value of largest size. A coupling is the size of eQVzz/h, for the isotope's tabulated quadrupole moment Q (Stone, IAEA, INDC(NDS)-0833, 2021). A site's number counts its element's sites in the structure's order.", "In our tests on five metals of lanthanides with 4f in the core, each relaxed in both codes, our DFT code's and VASP's gradients at atoms other than the lanthanide and Pt differed by up to a quarter, and small ones and their asymmetries by more.", "Any hyperfine field from the 4f moments of Ho is left out.", "The remaining notes are on the crystal's structure and ground state.", "Ho is calculated as trivalent, with its 4f electrons held in the core, so their moment and levels are left out. Its PAW file is pslibrary's, regenerated with an added f projector that was set by agreement with VASP.", "r²SCAN can give a metal moments that are too large, or that the real one lacks, and can choose the wrong order.", "r²SCAN's large moments on Mn made several metals' volumes over 5% too large in our tests."], "caution": "Some of these results are doubtful; see the notes after them.", "structure": {"cell": {"a": 9.625, "c": 3.663}, "sites": [["Ho", "1a", 0, 0, 0], ["Ho", "1d", "1/3", "2/3", 0.5], ["Mn", "3j", 0.0987, 0.3821, 0], ["Mn", "3j", 0.3915, 0.2179, 0], ["Mn", "3k", 0.0514, 0.7648, 0.5], ["Mn", "3k", 0.5352, 0.1043, 0.5], ["P", "1e", "2/3", "1/3", 0], ["P", "3j", 0.0838, 0.6209, 0], ["P", "3k", 0.2478, 0.0444, 0.5]], "relaxed_in": "r²SCAN", "starting_structure": "a calculated one from the Materials Project"}, "values": {"sites": {"Ho1": {"Vzz_1e21_V_per_m2": null}, "Ho2": {"Vzz_1e21_V_per_m2": null}, "Mn1": {"Vzz_1e21_V_per_m2": 1.76, "asymmetry": 0.1, "Vzz_axis": "at right angles to c", "isotope": "55Mn", "quadrupole_coupling_size_MHz": 14.0, "highest_NQR_line_MHz": 4.2}, "Mn2": {"Vzz_1e21_V_per_m2": -1.98, "asymmetry": 0.99, "isotope": "55Mn", "quadrupole_coupling_size_MHz": 15.8, "highest_NQR_line_MHz": 4.18}, "Mn3": {"Vzz_1e21_V_per_m2": 3.49, "asymmetry": 0.12, "Vzz_axis": "at right angles to c", "isotope": "55Mn", "quadrupole_coupling_size_MHz": 27.8, "highest_NQR_line_MHz": 8.32}, "Mn4": {"Vzz_1e21_V_per_m2": 1.29, "asymmetry": 0.72, "Vzz_axis": "at right angles to c", "isotope": "55Mn", "quadrupole_coupling_size_MHz": 10.3, "highest_NQR_line_MHz": 2.85}, "P1": {"Vzz_1e21_V_per_m2": 3.47, "asymmetry": 0.11}, "P2": {"Vzz_1e21_V_per_m2": 1.59, "asymmetry": 0.31}, "P3": {"Vzz_1e21_V_per_m2": 1.55, "asymmetry": 0.67}}}, "ground_state": {"method": "r²SCAN", "program": "our DFT code", "energy_above_hull_meV_per_atom": 0, "magnetic_order_without_4f_moments": "antiferromagnetic"}, "notes_on_the_results": {"notes": ["In 10²¹ V/m², Vzz comes out as −1.33 (asymmetry 0.15) at Ho1 and +0.37 (asymmetry 0.16) at Ho2. That isn't given as a value, since the 4f electrons are frozen as a round shell, which leaves out their own gradient.", "By Löwdin's projections, Mn1's d orbitals hold 5.84 electrons, and dxy + dx²−y² − (dxz + dyz)/2 − dz² is +0.14, with z along the axis of Vzz; Mn2's d orbitals hold 5.87 electrons, and dxy + dx²−y² − (dxz + dyz)/2 − dz² is −0.06, with z along the axis of Vzz; Mn3's d orbitals hold 5.91 electrons, and dxy + dx²−y² − (dxz + dyz)/2 − dz² is +0.17, with z along the axis of Vzz. These counts move charge from anions to cations, so they compare only between sites with like neighbours, and to about 0.03 electron. A positive imbalance makes Vzz more positive, but uneven p orbitals, which aren't counted, often outweigh it.", "At P1, P2 and P3, a coarser mesh of k-points may change the gradient by up to a quarter, or by 0.04 × 10²¹ V/m² where it is small.", "The gradients are those of the magnetic state, whose order, uneven filling of the orbitals or slight distortion can give a site a gradient or an asymmetry that the structure's symmetry forbids. Where it makes a site's atoms differ, the largest is given. Vzz runs from −1.69 to +1.76 at Mn1, from ±1.23 to 1.98 at Mn2, from +1.56 to +3.49 at Mn3, from −1.27 to +1.29 at Mn4, from −0.77 to +1.59 at P2 and from −1.34 to +1.55 at P3. An NQR line leaves out the hyperfine field of that order, which would split it.", "Where the asymmetry is near 1, Vzz's sign and axis say little.", "The remaining notes are on the crystal's structure and ground state.", "A non-collinear magnetic order, of which none was calculated, is likely to be lower.", "In its magnetic order, a distortion strains the crystal by up to 0.3% and shifts atoms by up to 0.04 Å, which is averaged out in the structure that is given."]}, "run_times": {"this_property": ["Our DFT code, r²SCAN single point with electric field gradients, 2 runs (42 atoms, spin-polarised): 5.7 min (96 k-points) and 18 min (168 k-points) on 16 vCPUs (AMD EPYC).", "Our DFT code, r²SCAN single point (42 atoms, 160 k-points, spin-polarised): 17 min on 16 vCPUs (AMD EPYC).", "Together these used 11 vCPU-hours."]}}